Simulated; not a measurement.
{"formula": "Ta6MoCr", "space_group": "I4/mmm", "property": "orbital make-up of the electronic states", "method": {"name": "r²SCAN, with Löwdin's projections of the states", "program": "our DFT code", "known_error": "In our tests on 61 crystals, our DFT code and VASP agreed within 0.05 eV on a centre and 1 point on a share nine times in ten, but another choice of orbitals often changes a share by 10 to 60% of itself, and typically moves a centre by 0.1 eV, or by 0.3 for an early metal's d and 0.7 for a metal's p."}, "notes": ["Our DFT code projects the states on free atoms' orbitals, made orthogonal by Löwdin's method, and our own script averages over energy, so counts and shares are approximate.", "A shell's centre is the mean energy of the middle 80% of its filled states, over all its element's atoms, and its marks are the means around their 10% and 90% points. Its count includes its share of the bonds, so a formally empty shell has one too.", "Energies are from the Fermi level, and states are counted down to −17 eV. A shell may have gaps between its marks, so its centre is a mean and needn't be a level. Weight in a distant band can pull a mark far out, and the centre too.", "Densities of states are of both spins, and are converged to about 5%, except beside narrow peaks and in dips. Those at the Fermi level are averaged over about 0.1 eV, so beside a steep edge they take in its tail.", "The rest of the states lies in shells that aren't named, such as most elements' outer s, or in no orbital, as between the atoms. Most metals' empty p shells aren't projected on, so their neighbours' counts and shares take in part of that weight.", "These states are calculated without spin–orbit coupling, which would split Ta 5d.", "The remaining notes are on the crystal's structure and ground state.", "r²SCAN puts the magnetic metals Cr, Fe and Co too low in energy beside many of their compounds, so one that has been made can seem unstable, most of all where that element is among its competing phases.", "r²SCAN can give a metal moments that are too large, or that the real one lacks, and can choose the wrong order."], "caution": "The crystal's structure or ground state is in some doubt; see the notes after the results.", "structure": {"cell": {"a": 4.545, "c": 13.157}, "sites": [["Ta", "4e", 0, 0, 0.2515], ["Ta", "8g", 0, 0.5, 0.1181], ["Mo", "2a", 0, 0, 0], ["Cr", "2b", 0, 0, 0.5]], "relaxed_in": "r²SCAN", "starting_structure": "a calculated one from the Alexandria database"}, "values": {"filled_shells": {"Ta 5d": {"electrons_per_atom": 4.0, "centre_eV": -1.91, "lower_mark_eV": -3.9, "upper_mark_eV": -0.4}, "Mo 4d": {"electrons_per_atom": 5.4, "centre_eV": -2.05, "lower_mark_eV": -3.9, "upper_mark_eV": -0.6}, "Cr 3d": {"electrons_per_atom": 5.1, "centre_eV": -1.62, "lower_mark_eV": -3.3, "upper_mark_eV": -0.3}}, "states_at_the_fermi_level_per_eV_per_atom": 0.98, "mean_states_per_eV_per_atom_in_ranges_from_the_fermi_level": {"−1.5 to 0 eV": 1.33, "−0.3 to 0 eV": 1.25, "0 to 0.3 eV": 0.83, "0 to 1.5 eV": 0.56}, "shares_at_the_fermi_level_percent": {"Ta 5d": 61, "Cr 3d": 17, "Mo 4d": 7, "the rest": 15}, "states_at_the_fermi_level_per_eV_per_atom_of_its_element": {"Ta 5d": 0.79, "Mo 4d": 0.56, "Cr 3d": 1.31}}, "ground_state": {"method": "r²SCAN", "program": "our DFT code", "energy_above_hull_meV_per_atom": 56, "magnetic_order": "ferromagnetic", "kind_of_order_is_decided_in_this_method": false}, "notes_on_the_results": {"notes": ["Within 1.5 eV of the Fermi level the density of states, per eV and atom and averaged over about 0.1 eV, is highest (1.53) at the lower end of that range. Within 1.5 eV of the Fermi level it is lowest (0.41) at +0.80 eV.", "The remaining notes are on the crystal's structure and ground state.", "The magnetic order is undecided, since the lowest states are too close to rank with confidence."]}, "run_times": {"this_property": ["Our DFT code, r²SCAN single point with density of states (8 atoms, 8×8×8 k-mesh, 15×15×15 k-mesh for the density of states, spin-polarised): 33 s on 16 vCPUs (AMD EPYC)."]}}